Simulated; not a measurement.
{"formula": "V6MnGa", "space_group": "Pm-3", "property": "optical response and colour of a metal", "method": {"name": "r²SCAN", "program": "dft", "known_error": "In our tests on 21 metals, its reflectance near 633 nm missed the measured one by 4 percentage points in the median, but by 19 to 28 in copper, TiN and AuAl₂, and in an earlier test by 38 in VN."}, "notes": ["The spectrum is that of independent particles, without local fields or spin–orbit coupling. The free electrons' damping isn't calculated, but taken as 0.1 eV. The transitions between bands are smeared by 0.1 eV, and their lifetimes, which would smooth peaks and dips, are left out.", "A reflectance is a flat surface's at normal incidence, and the colour is that of its mirror reflection in daylight. They and ε are means over polarisations. The film is free-standing and has that mean ε, and the sunlight is AM1.5G. The sphere is far smaller than the wavelength, and a value for a range is a mean over photon energy.", "These are the figures of the magnetic order that is given, and can change much with that order. The plasma energy and colour can be far off if the moments are false.", "The lowest plasmon is taken as the first energy at which ε₁ rises through zero with an ε₂ under 2, or under 5 if that zero is sharp. The strongest peak of energy loss can lie far higher. Over 8 eV ε₁ often grazes zero, so the plasmon can be many eV wide, and another zero could have counted. Its energy hasn't been tested against measurement.", "The remaining notes are on the crystal's structure and ground state.", "r²SCAN can give a metal moments that are too large, or that the real one lacks, and can choose the wrong order."], "values": {"unscreened_plasma_energy_of_free_electrons_eV": 2.8, "lowest_plasmon_eV": 20.4, "interband_onset_eV": null, "reflectance_percent": {"450 nm": 55, "550 nm": 63, "633 nm": 65, "650 nm": 66}, "permittivity_at_633_nm": {"ε1": -8.0, "ε2": 30}, "interband_ε2": {"0.5 eV": 107, "0.75 eV": 90, "1 eV": 69, "1.25 eV": 56, "1.5 eV": 44, "2 eV": 29, "3 eV": 21, "5 eV": 10}, "plasmonic_quality_−ε1/ε2_at_633_nm": 0.27, "colour_CIELAB": {"L*": 83, "a*": 0, "b*": 7, "C*": 7}, "sunlight_absorbed_by_an_opaque_piece_percent": 34, "daylight_through_a_10_nm_film_percent": 17, "absorption_of_a_small_sphere_in_water_um2_per_um3": {"400 to 700 nm": 12, "700 to 1350 nm": 2.9}, "mean_interband_ε2_from_800_to_2500_nm": 71}, "structure": {"cell": {"a": 4.725}, "sites": [["V", "6f", 0.2433, 0, 0.5], ["Mn", "1a", 0, 0, 0], ["Ga", "1b", 0.5, 0.5, 0.5]], "relaxed_in": "r²SCAN", "starting_structure": "a calculated one from the Open Quantum Materials Database"}, "ground_state": {"method": "r²SCAN", "program": "dft", "energy_above_hull_meV_per_atom": 27, "magnetic_order": "ferrimagnetic"}, "notes_on_the_results": {"notes": ["The mean ε₁ first rises through zero at 0.26 eV, but with an ε₂ of 177 that is too damped to count as a plasmon. The lowest zero that is sharp, or has little loss, is the plasmon at 20.40 eV.", "The mean ε₂ of the transitions between bands is already over 1 at 0.3 eV, the lowest energy that is looked at, so no onset is given. A clear window, in which it stays under 1 just above the plasmon, is looked for only where the plasmon lies under 5 eV.", "The absorption of a small sphere of it in water has no strong, clear peak between 0.5 and 5 eV, but rises to 43 μm² per μm³ by 5 eV. The sphere's plasmon needs ε₁ near −3.5 and a small ε₂."]}, "run_times": {"this_property": ["r²SCAN single point with independent-particle optics (8 atoms, 864 k-points, 69 empty bands, k·p interpolation between the k-points, spin-polarised): 20 min on 4 vCPUs (AMD EPYC)."]}}